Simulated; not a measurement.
{"material": "Nb₃In on GaAs(001)", "family": "metallic compounds on III–V and II–VI semiconductors", "design": {"semiconductor": "GaAs", "face": "(001)", "contact": "Nb3In"}, "name": "Nb₃In on GaAs(001)", "semiconductor": "GaAs", "semiconductor_face": "(001)", "contact": "Nb3In", "contact_structure": "relaxed from COD 1538629", "contact_space_group": "Pm-3n", "spin": "none, so any magnetic order is left out", "terminating_element": null, "segregated_element": null, "method": "Periodic cells of alternating semiconductor and contact, each with two interfaces and its own orientation of the contact, which takes the strain. The learned potential PET-MAD chose each cell's endings and arrangement. Our DFT code then relaxed all but the semiconductor's middle in r²SCAN (PAW, 480 eV). A barrier joins r²SCAN's Fermi level to the bulk's HSE06 band edges through the electrostatic potential in that middle, with spin–orbit coupling in the valence edge. It and the interface energy are means of the cell's two interfaces. The interface energy is against the bulk semiconductor and the strained contact, whose strain energy is the learned potential's, at the chemical potentials given, which are in the middle of any range that is left free, and against the pure element for any added atoms. That with no reservoir has each cell at the potentials that favour it least, of those that the two crystals allow. A relaxation has settled once its forces are under 0.12 eV/Å and the next step promises under 0.03 eV, or once they are under 0.35 eV/Å and two steps have gained under 0.03 eV.", "check_against_measurements": {"summary": "This method failed its comparison with measurements on such contacts. Against 47 published barriers of cleanly laid contacts on III–V crystals, nearly all pure metals and two on an antimony-covered face, it was 0.30 eV off (root mean square), and 0.19 eV too low on average. The difference between two contacts on one crystal was 0.22 eV off, which is worse than the 0.17 eV of predicting none, though the difference between two semiconductors under one metal did beat that. These compounds, the ordered alloys and interface energies are unchecked. So these values are this method's, and aren't known to be a real contact's.", "properties": {}}, "notes": ["arsenic's chemical potential is against its layers as r²SCAN relaxed them, which lie much further apart than in grey arsenic", "every interface is clean and at 0 K; the search lets the outer 3 to 4 Å of each crystal mix, which for a reactive metal can take up most or all of the contact, as that may be only 11 Å thick", "the search is short and can miss the lowest arrangement, and the barriers have no image lowering or band bending", "the k-mesh is shifted to leave out the zone's centre, so states at a band's very edge aren't sampled; a negative barrier means that the Fermi level lies in the band, and its size is rough", "VASP supplied the band edges' small steps from the k-mesh to the true extrema, and the spin–orbit shift"], "caution": "Some of these results are doubtful; see the notes after them.", "electron_barrier_eV": 0.64, "hole_barrier_eV": 0.58, "hse06_band_gap_eV": 1.23, "interface_energy_J_per_m2": 0.39, "interface_energy_with_no_reservoir_J_per_m2": 0.7, "values_are": "means over the cells", "cells_without_a_result": 0, "barrier_standard_error_eV": 0.14, "barrier_standard_error_is": "from the 0.14 eV by which such a contact's cells usually scatter", "chemical_potentials_against_the_elements_eV": {"Ga": -0.45, "As": -0.45, "Nb": -0.03, "In": -0.1}, "cells": [{"contact_face": "(210)", "contact_strains_percent": [6.8, -4.5], "area_angstrom2": 64.3, "formula": "As37Ga32In10Nb38", "electron_barrier_eV": 0.64, "hole_barrier_eV": 0.58, "interface_energy_J_per_m2": 0.39, "rough_electron_barriers_at_the_semiconductors_upper_and_lower_faces_from_the_field_in_its_middle_eV": [0.55, 0.73], "k_mesh": [6, 2, 1], "largest_force_eV_per_angstrom": 0.042, "relaxation_settled": true, "thickest_mixed_layer_angstrom": 2.4, "contact_atoms": 48, "contact_atoms_over_3.6_angstrom_from_the_semiconductors": 26, "structure_from_the_learned_potential": {"lattice_angstrom": [[4.01, 4.01, 0.0], [-8.019, 8.019, 0.0], [3.304, 0.337, 38.03]], "species": ["Nb", "Nb", "Nb", "Nb", "In", "Nb", "Nb", "In", "Nb", "As", "Nb", "Nb", "Nb", "As", "Nb", "As", "Nb", "As", "Ga", "Nb", "Ga", "Ga", "Ga", "As", "As", "As", "As", "Ga", "Ga", "Ga", "Ga", "As", "As", "As", "As", "Ga", "Ga", "Ga", "Ga", "As", "As", "As", "As", "Ga", "Ga", "Ga", "Ga", "As", "As", "As", "As", "Ga", "Ga", "Ga", "Ga", "As", "As", "As", "As", "Ga", "Ga", "Ga", "Ga", "As", "As", "As", "As", "Ga", "Ga", "Ga", "Ga", "As", "As", "As", "As", "Ga", "Ga", "Ga", "Ga", "As", "As", "Nb", "As", "As", "As", "Nb", "Nb", "Nb", "Nb", "Nb", "In", "Nb", "In", "Nb", "In", "Nb", "Nb", "Nb", "Nb", "Nb", "In", "Nb", "Nb", "Nb", "In", "Nb", "Nb", "Nb", "In", "Nb", "Nb", "Nb", "In", "Nb", "Nb", "Nb", "In"], "cartesian_positions_angstrom": [[-5.046, 5.801, -15.738], [-0.232, 5.216, -15.087], [2.869, 4.191, -15.017], [0.842, 2.254, -14.972], [-2.365, 7.129, -14.965], [-4.114, 9.404, -14.94], [-3.492, 4.352, -14.488], [-6.29, 7.619, -14.012], [-1.782, 2.773, -13.226], [1.001, 4.262, -12.976], [-2.03, 9.023, -12.729], [-5.298, 10.146, -12.647], [-1.051, 6.025, -12.562], [-0.076, 0.956, -12.478], [-3.933, 6.954, -12.252], [-3.612, 4.193, -11.851], [-6.348, 7.735, -11.066], [-3.682, 9.292, -10.755], [-0.538, 3.747, -10.714], [1.22, 5.984, -10.683], [-2.026, 6.117, -9.987], [1.973, 2.154, -9.885], [-4.864, 5.839, -9.821], [-2.165, 3.908, -8.623], [1.939, 4.224, -8.658], [-6.036, 8.006, -8.474], [-1.834, 8.015, -8.435], [-0.073, 3.961, -7.222], [3.922, 4.048, -7.117], [-3.947, 8.089, -7.111], [-3.969, 3.936, -6.937], [-0.006, 2.025, -5.696], [-0.002, 5.908, -5.654], [-3.989, 6.042, -5.679], [-4.024, 10.064, -5.684], [-6.015, 6.015, -4.253], [2.005, 2.005, -4.253], [2.005, 6.015, -4.253], [-2.005, 6.015, -4.253], [-6.015, 8.019, -2.835], [2.005, 4.01, -2.835], [-2.005, 4.01, -2.835], [-2.005, 8.019, -2.835], [-4.01, 4.01, -1.418], [-4.01, 8.019, -1.418], [4.01, 4.01, -1.418], [0.0, 4.01, -1.418], [-4.01, 6.015, 0.0], [-4.01, 10.024, 0.0], [0.0, 2.005, 0.0], [0.0, 6.015, 0.0], [2.005, 6.015, 1.418], [-2.005, 6.015, 1.418], [-6.015, 6.015, 1.418], [2.005, 2.005, 1.418], [-2.005, 4.01, 2.835], [-2.005, 8.019, 2.835], [-6.015, 8.019, 2.835], [2.005, 4.01, 2.835], [4.01, 4.01, 4.253], [0.0, 4.01, 4.253], [0.0, 8.019, 4.253], [-4.01, 8.019, 4.253], [-0.013, 2.017, 5.667], [-0.04, 6.013, 5.699], [-4.035, 6.01, 5.679], [-3.991, 10.016, 5.677], [-6.01, 9.996, 7.04], [-2.022, 2.103, 7.076], [-2.007, 9.91, 7.136], [-2.076, 6.094, 7.148], [2.046, 4.04, 8.371], [-5.934, 7.999, 8.495], [-2.056, 4.045, 8.618], [-1.646, 7.994, 8.621], [-0.015, 0.072, 9.739], [0.095, 4.049, 9.748], [-3.665, 8.008, 9.838], [-2.753, 3.729, 11.036], [0.014, 2.027, 11.171], [-4.606, 5.366, 11.373], [-5.644, 8.147, 11.401], [-4.093, 10.451, 11.627], [0.004, 5.422, 11.861], [-3.466, 7.678, 12.882], [1.571, 3.244, 12.86], [-1.807, 2.366, 13.204], [-0.794, 7.431, 13.454], [-2.704, 5.233, 13.432], [-5.873, 6.174, 13.481], [0.349, 0.468, 13.652], [-4.921, 9.587, 14.15], [-0.129, 4.715, 14.674], [-3.287, 7.973, 15.468], [-4.467, 5.161, 15.853], [-2.468, 3.045, 15.744], [2.484, 4.195, 15.825], [0.471, 2.189, 15.907], [-6.558, 7.178, 15.987], [-1.666, 6.37, 16.433], [-4.961, 9.6, 17.113], [-0.078, 4.688, 17.616], [-7.293, 7.915, 18.233], [-4.337, 6.94, 18.274], [-1.333, 1.927, 18.246], [-2.294, 8.967, 18.258], [-3.36, 3.973, 18.266], [1.439, 3.178, 18.894], [-1.704, 6.32, 19.381], [-4.893, 9.521, 20.062], [-4.074, 4.678, 20.572], [-1.155, 3.711, 20.645], [-6.119, 6.736, 20.658], [0.892, 5.739, 20.626], [-0.158, 0.761, 20.693], [-3.332, 7.973, 21.167], [1.498, 3.113, 21.838]]}, "structure_relaxed_in_r2scan": {"lattice_angstrom": [[4.01, 4.01, 0.0], [-8.019, 8.019, 0.0], [3.381, 0.349, 38.02]], "species": ["Nb", "Nb", "Nb", "Nb", "In", "Nb", "Nb", "In", "Nb", "As", "Nb", "Nb", "Nb", "As", "Nb", "As", "Nb", "As", "Ga", "Nb", "Ga", "Ga", "Ga", "As", "As", "As", "As", "Ga", "Ga", "Ga", "Ga", "As", "As", "As", "As", "Ga", "Ga", "Ga", "Ga", "As", "As", "As", "As", "Ga", "Ga", "Ga", "Ga", "As", "As", "As", "As", "Ga", "Ga", "Ga", "Ga", "As", "As", "As", "As", "Ga", "Ga", "Ga", "Ga", "As", "As", "As", "As", "Ga", "Ga", "Ga", "Ga", "As", "As", "As", "As", "Ga", "Ga", "Ga", "Ga", "As", "As", "Nb", "As", "As", "As", "Nb", "Nb", "Nb", "Nb", "Nb", "In", "Nb", "In", "Nb", "In", "Nb", "Nb", "Nb", "Nb", "Nb", "In", "Nb", "Nb", "Nb", "In", "Nb", "Nb", "Nb", "In", "Nb", "Nb", "Nb", "In", "Nb", "Nb", "Nb", "In"], "cartesian_positions_angstrom": [[-5.128, 5.712, -15.76], [-0.221, 5.206, -15.073], [2.821, 4.076, -15.022], [0.828, 2.128, -15.013], [-2.415, 7.047, -14.941], [-4.181, 9.34, -14.951], [-3.55, 4.269, -14.449], [-6.322, 7.502, -13.975], [-1.699, 2.807, -13.11], [0.932, 4.143, -13.017], [-2.067, 8.911, -12.708], [-5.367, 10.088, -12.63], [-1.056, 5.89, -12.51], [-0.133, 0.826, -12.534], [-3.997, 6.849, -12.197], [-3.658, 4.092, -11.828], [-6.311, 7.783, -11.034], [-3.797, 9.212, -10.79], [-0.474, 3.771, -10.732], [1.298, 5.978, -10.641], [-2.124, 6.076, -9.986], [1.686, 2.286, -9.925], [-4.967, 5.773, -9.823], [-2.163, 3.87, -8.638], [1.978, 4.247, -8.569], [-6.067, 8.042, -8.466], [-1.878, 7.981, -8.433], [-0.078, 3.985, -7.204], [3.924, 4.041, -7.072], [-3.984, 8.092, -7.12], [-3.98, 3.942, -6.96], [0.002, 2.036, -5.672], [-0.003, 5.928, -5.644], [-3.993, 6.044, -5.686], [-4.02, 10.049, -5.664], [-6.015, 6.015, -4.253], [2.005, 2.005, -4.253], [2.005, 6.015, -4.253], [-2.005, 6.015, -4.253], [-6.015, 8.019, -2.835], [2.005, 4.01, -2.835], [-2.005, 4.01, -2.835], [-2.005, 8.019, -2.835], [-4.01, 4.01, -1.418], [-4.01, 8.019, -1.418], [4.01, 4.01, -1.418], [0.0, 4.01, -1.418], [-4.01, 6.015, 0.0], [-4.01, 10.024, 0.0], [0.0, 2.005, 0.0], [0.0, 6.015, 0.0], [2.005, 6.015, 1.418], [-2.005, 6.015, 1.418], [-6.015, 6.015, 1.418], [2.005, 2.005, 1.418], [-2.005, 4.01, 2.835], [-2.005, 8.019, 2.835], [-6.015, 8.019, 2.835], [2.005, 4.01, 2.835], [4.01, 4.01, 4.253], [0.0, 4.01, 4.253], [0.0, 8.019, 4.253], [-4.01, 8.019, 4.253], [-0.014, 2.019, 5.653], [-0.047, 6.013, 5.69], [-4.033, 6.006, 5.674], [-3.982, 10.021, 5.668], [-6.009, 9.99, 7.019], [-2.02, 2.109, 7.055], [-2.001, 9.898, 7.14], [-2.074, 6.08, 7.14], [2.04, 4.046, 8.329], [-5.927, 8.005, 8.473], [-2.064, 4.034, 8.609], [-1.666, 7.971, 8.612], [-0.024, 0.059, 9.691], [0.1, 4.042, 9.718], [-3.686, 8.004, 9.845], [-2.749, 3.766, 11.029], [0.057, 2.028, 11.105], [-4.605, 5.395, 11.281], [-5.715, 8.246, 11.38], [-4.114, 10.463, 11.586], [0.025, 5.377, 11.876], [-3.493, 7.684, 12.828], [1.548, 3.23, 12.857], [-1.785, 2.388, 13.174], [-0.727, 7.467, 13.348], [-2.716, 5.295, 13.344], [-5.944, 6.183, 13.383], [0.289, 0.434, 13.608], [-4.952, 9.562, 14.096], [-0.134, 4.784, 14.645], [-3.247, 8.01, 15.387], [-4.455, 5.16, 15.746], [-2.411, 3.056, 15.687], [2.462, 4.204, 15.798], [0.457, 2.236, 15.815], [-6.572, 7.142, 15.93], [-1.667, 6.38, 16.394], [-4.992, 9.578, 17.07], [-0.018, 4.697, 17.601], [-7.267, 7.863, 18.198], [-4.311, 6.887, 18.191], [-1.28, 1.945, 18.22], [-2.283, 8.962, 18.163], [-3.35, 3.988, 18.196], [1.473, 3.203, 18.864], [-1.652, 6.339, 19.359], [-4.825, 9.497, 20.027], [-3.956, 4.679, 20.555], [-1.102, 3.697, 20.639], [-6.072, 6.684, 20.599], [0.952, 5.689, 20.619], [-0.169, 0.7, 20.682], [-3.342, 7.873, 21.192], [1.554, 3.052, 21.846]]}}], "notes_on_the_results": {"notes": ["in cell 1 the two interfaces together are rich in the semiconductor's anions, as the search could choose among a face's endings and add atoms; a real contact with fewer to draw on could have another barrier", "in its cell the two crystals have mixed, so the interface isn't abrupt: the barrier there is that of the mixed layer found, and not of the contact's own crystal and face, and the interface energy includes the heat of that reaction, as far as this thin cell and short search let it go", "the search could add or remove atoms at the chemical potentials given, as if from a reservoir, and the interface energy includes what that gained; had the two crystals been their only source, with pure elements left over, the same cells would give 0.70 J/m², or less if those elements reacted in turn", "the calculated gap is 0.2 to 0.4 eV narrower than the measured one"]}, "run_times": ["structure search with the learned potential PET-MAD, 2 runs (117 atoms): 629 to 1,155 s each on 16 vCPUs (AMD EPYC).", "r²SCAN relaxation in our DFT code (117 atoms): 220 s on 16 vCPUs (AMD EPYC).", "r²SCAN single point in our DFT code (117 atoms): 482 s on 16 vCPUs (AMD EPYC)."]}